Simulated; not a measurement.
{"material": "amorphous Ti₄₂Ta₃₀Ge₂₈ oxide", "family": "optical oxide films and glasses", "design": {"base": "Ti", "second": "Ta", "second_percent": 30, "third": "Ge", "third_percent": 28, "fourth": null, "fourth_percent": 0}, "nominal_atomic_percent": {"Ge": 8.89, "O": 68.25, "Ta": 9.52, "Ti": 13.33}, "method": "One cell of this glass, which learned potentials quenched from the melt and DFT then relaxed. One cell's values scatter about the glass's. Springs kept the hot anions from pairing. So fast a quench leaves more disorder than a real glass has, and the composition may really crystallise or unmix. VASP then calculated the cells in r²SCAN+rVV10 at one k-point, without spin. A cell counts as relaxed if no force is over 0.15 eV/Å. A learned potential proposes how the ions follow a strain or a field, and directions in which it slides are pinned. That can leave one cell's modulus a fifth too high. The moduli are Voigt's averages, an upper bound. Neighbours are counted within 1.32 times the cation's usual distance to its three nearest anions, and their means are over the cations. The mean bond length averages each kind of bond's median. The formation energy is from the elements' crystals and molecules, whose runs had their own cutoff and k-meshes, with no correction. The electrons' responses are plain r²SCAN's. The spectrum is of independent electrons on a finer mesh, with the empty bands raised by HSE06's shift. Tauc's line is fitted where α is 30,000 to 200,000 per cm, and no gap is given where it ends well below the cells' lowest transitions. The index is at 633 nm, from ε∞ in a finite field, with that spectrum's dispersion.", "check_against_measurements": {"summary": "Against measurements on dense films and bulk glasses of oxides and oxynitrides, this method's mean error, and its root-mean-square error in a change, were: density 1% low and 5% (45 cases); Young's modulus 18% low and 21% (29 cases); index 1% high and 3% (34 cases); dielectric constant κ 3% low and 37% (76 cases); Tauc gap 13% low and 23% (31 cases, and 1 with no value). Over amorphous materials of all sorts, they were 1% high and 2% for 50 bond lengths, and 1% high and 13% for 53 coordination numbers. No formation energy or thermal conductivity was compared.", "properties": {"density": {"bar": "met", "least_change_taken_as_resolved": "12%"}, "Young's modulus": {"bar": "missed, with an error in a change of 21% (23% among films), against a bar of 11% and 64% for predicting no change", "least_change_taken_as_resolved": "26%"}, "refractive index": {"bar": "missed, with an error in a change of 4.1% among films, against a bar of 3.5% and 19% for predicting no change", "least_change_taken_as_resolved": "7%"}, "dielectric constant κ": {"bar": "missed, with an error in a change of 37% (45% among films), against a bar of 15% and 90% for predicting no change", "least_change_taken_as_resolved": "57%"}, "Tauc gap": {"bar": "missed, with an error in a change of 23%, against a bar of 9% and 39% for predicting no change", "least_change_taken_as_resolved": "26%"}, "mean bond length": {"bar": "missed, with an error in a change of 2.7% among films, against a bar of 2% and 22% for predicting no change", "least_change_taken_as_resolved": "4%"}, "mean coordination number": {"bar": "missed, with an error in a change of 13% (15% among films), against a bar of 10% and 69% for predicting no change", "least_change_taken_as_resolved": "17%"}}}, "atoms_in_the_cell": {"Ge": 9, "O": 69, "Ta": 10, "Ti": 13}, "density_g_per_cm3": 5.355, "youngs_modulus_gpa": 96.934, "mean_coordination": 5.219, "mean_bond_length_angstrom": 1.891, "formation_energy_ev_per_atom": -2.763, "static_dielectric_constant": 17.93, "refractive_index": 2.117, "tauc_gap_ev": 4.422, "bulk_modulus_gpa": 78.423, "shear_modulus_gpa": 37.455, "electronic_dielectric_constant": 4.286, "hse06_gap_between_levels_at_gamma_ev": 4.351, "failures": [], "structure_from_the_learned_potential": {"cubic_cell_side_angstrom": 10.99, "positions_angstrom": {"Ge": [[8.805, 1.76, 0.324], [7.274, 8.072, 9.038], [3.083, 7.363, 3.845], [8.419, 4.398, 9.721], [3.682, 3.378, 3.881], [3.174, 5.537, 6.496], [2.111, 2.768, 7.753], [0.161, 6.981, 4.966], [6.618, 4.565, 2.954]], "O": [[2.761, 6.878, 7.734], [6.694, 4.862, 9.766], [4.25, 1.813, 1.135], [5.226, 0.062, 3.173], [10.854, 5.707, 3.614], [4.22, 3.041, 9.723], [10.133, 10.021, 2.507], [8.028, 1.461, 7.519], [6.12, 3.223, 7.718], [7.34, 2.092, 5.053], [10.736, 8.189, 9.473], [3.108, 0.414, 10.158], [7.066, 9.019, 3.127], [3.485, 8.376, 10.388], [3.372, 1.687, 3.964], [4.065, 4.266, 5.31], [7.59, 1.172, 2.765], [10.724, 4.382, 1.46], [2.073, 9.465, 8.516], [8.448, 6.748, 3.369], [4.445, 5.617, 10.708], [0.999, 10.074, 6.283], [9.535, 0.223, 10.905], [5.373, 7.613, 1.241], [1.976, 3.823, 3.504], [5.338, 3.295, 2.931], [5.727, 5.864, 3.657], [1.537, 2.568, 9.363], [5.621, 7.475, 8.928], [1.545, 5.572, 5.595], [7.495, 7.585, 10.673], [10.001, 8.393, 4.691], [3.398, 10.361, 5.247], [9.851, 0.559, 4.595], [9.942, 10.345, 7.935], [9.472, 3.21, 5.595], [9.83, 1.885, 1.81], [8.442, 7.343, 7.979], [3.032, 6.307, 2.455], [8.664, 4.496, 7.941], [2.923, 1.315, 7.252], [9.186, 5.553, 10.805], [3.47, 10.059, 1.65], [7.091, 2.073, 0.419], [10.273, 7.166, 1.275], [7.127, 5.362, 1.417], [0.926, 9.84, 0.358], [7.028, 4.695, 5.64], [9.205, 2.887, 10.04], [7.971, 9.848, 5.732], [10.847, 5.624, 8.861], [6.044, 10.51, 0.837], [0.991, 3.094, 6.446], [4.326, 9.564, 7.527], [7.194, 9.775, 8.67], [3.09, 4.233, 7.789], [6.883, 7.458, 5.595], [1.482, 7.99, 4.254], [2.392, 3.866, 0.904], [1.568, 6.387, 10.875], [4.979, 5.623, 7.233], [1.283, 1.564, 1.019], [1.413, 10.822, 3.372], [10.811, 2.856, 3.666], [3.875, 6.816, 5.327], [8.275, 3.941, 3.114], [10.059, 5.602, 5.838], [0.099, 7.52, 6.834], [4.16, 8.685, 3.532]], "Ta": [[9.428, 5.769, 2.086], [5.922, 1.19, 1.713], [7.704, 3.179, 6.536], [8.88, 2.019, 3.832], [2.886, 2.19, 10.762], [0.22, 4.097, 5.067], [3.858, 8.118, 8.573], [8.213, 10.637, 7.346], [0.356, 9.073, 7.865], [5.463, 9.227, 2.196]], "Ti": [[6.171, 6.366, 0.168], [5.107, 4.275, 8.677], [10.866, 0.042, 1.196], [2.925, 5.64, 0.757], [5.798, 6.028, 5.499], [2.8, 10.555, 6.885], [10.933, 10.124, 4.138], [3.3, 10.93, 3.569], [8.032, 8.251, 4.445], [10.826, 6.679, 10.473], [0.805, 3.112, 2.024], [9.755, 6.112, 7.601], [2.69, 9.889, 0.058]]}}, "structure_relaxed_by_dft": {"cubic_cell_side_angstrom": 10.911, "positions_angstrom": {"Ge": [[8.769, 1.653, 0.164], [7.413, 8.224, 9.242], [2.91, 7.397, 3.76], [8.343, 4.292, 9.55], [3.856, 3.402, 3.969], [2.976, 5.569, 6.451], [2.048, 2.73, 7.743], [0.013, 6.922, 4.905], [6.665, 4.722, 3.228]], "O": [[2.475, 6.83, 7.682], [6.619, 4.688, 9.766], [4.29, 1.848, 1.211], [5.105, 10.834, 2.991], [10.756, 5.602, 3.559], [4.282, 2.947, 9.624], [10.36, 10.004, 2.456], [7.865, 1.564, 7.427], [5.952, 3.412, 7.432], [7.295, 2.023, 4.926], [10.661, 8.143, 9.447], [3.198, 0.458, 10.071], [6.865, 8.769, 3.081], [3.125, 7.823, 10.263], [3.688, 1.729, 4.382], [4.084, 4.447, 5.361], [7.474, 1.123, 2.714], [10.637, 4.345, 1.393], [1.817, 9.691, 8.696], [8.348, 6.563, 3.48], [4.365, 5.639, 10.107], [1.254, 9.842, 6.29], [9.656, 0.191, 10.652], [5.094, 7.239, 1.134], [2.18, 3.799, 3.497], [5.372, 3.468, 2.988], [5.539, 6.085, 3.615], [1.547, 2.597, 9.391], [5.898, 7.354, 9.186], [1.425, 5.539, 5.507], [7.562, 7.701, 10.907], [9.825, 8.388, 4.623], [3.904, 10.226, 5.651], [9.858, 0.524, 4.53], [9.858, 10.331, 7.657], [9.361, 3.158, 5.468], [9.627, 1.75, 1.736], [8.441, 7.432, 8.084], [2.79, 6.399, 2.334], [8.457, 4.5, 7.76], [2.863, 1.253, 7.299], [8.983, 5.474, 10.698], [3.684, 9.621, 1.102], [7.04, 1.855, 0.183], [10.091, 7.092, 1.267], [7.128, 5.416, 1.534], [1.067, 9.835, 0.41], [6.846, 4.641, 5.174], [9.214, 2.826, 9.852], [7.731, 9.807, 5.66], [10.629, 5.531, 8.783], [6.179, 10.239, 0.797], [0.94, 3.057, 6.42], [4.174, 9.164, 8.017], [7.219, 9.873, 8.716], [3.055, 4.197, 7.717], [6.823, 7.344, 5.685], [1.297, 7.991, 4.175], [2.586, 4.031, 0.84], [1.384, 6.129, 10.805], [4.783, 5.925, 7.34], [1.356, 1.713, 1.126], [1.724, 10.714, 3.664], [10.835, 2.837, 3.537], [3.681, 6.905, 5.285], [8.293, 3.867, 3.016], [9.858, 5.557, 5.754], [10.906, 7.475, 6.75], [3.943, 8.759, 3.445]], "Ta": [[9.266, 5.629, 2.045], [5.97, 1.031, 1.594], [7.52, 3.195, 6.357], [8.893, 1.979, 3.705], [2.95, 2.17, 10.751], [0.142, 4.034, 5.009], [4.004, 7.439, 8.636], [8.081, 10.651, 7.222], [0.301, 9.035, 7.823], [5.289, 8.98, 1.994]], "Ti": [[6.279, 6.31, 0.085], [4.956, 4.28, 8.668], [0.003, 0.162, 1.113], [2.99, 5.926, 0.571], [5.565, 6.102, 5.431], [2.887, 10.376, 7.127], [0.113, 10.008, 4.117], [3.543, 10.872, 4.039], [7.878, 8.15, 4.414], [10.625, 6.605, 10.418], [1.098, 3.383, 1.977], [9.608, 6.127, 7.519], [2.667, 9.672, 10.575]]}}, "run_times": ["melt and quench on the learned potential PET-MAD-S 1.6 (with VASP's single points, to correct its pressure), 6 runs (97 to 104 atoms): 9,710 to 25,073 s each on 4 vCPUs (AMD EPYC).", "r²SCAN+rVV10 relaxation in VASP, 6 runs (97 to 104 atoms): 878 to 6,551 s each on 16 vCPUs (AMD EPYC, Intel Xeon).", "r²SCAN response to a field in VASP, 4 runs (101 to 104 atoms): 2,247 to 3,206 s each on 16 vCPUs (AMD EPYC).", "r²SCAN+rVV10 force constants in VASP, 4 runs (101 to 104 atoms): 1,187 to 2,050 s each on 16 vCPUs (AMD EPYC).", "r²SCAN+rVV10 elastic constants in VASP, 5 runs (97 to 104 atoms): 1,962 to 2,449 s each on 16 vCPUs (AMD EPYC, Intel Xeon).", "HSE06 levels in VASP, 4 runs (101 to 104 atoms): 313 to 422 s each on 16 vCPUs (AMD EPYC, Intel Xeon).", "r²SCAN optical spectrum in VASP, 4 runs (101 to 104 atoms): 720 to 1,372 s each on 16 vCPUs (AMD EPYC, Intel Xeon).", "r²SCAN+rVV10 elastic constants in VASP, with no result: 1,918 s on 16 vCPUs (Intel Xeon)."]}